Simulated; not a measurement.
{"material": "Pnnm Zr₂Se(110) on Pnma Co₂Si(100)", "family": "joints between two conductors", "design": {"substrate": "Co2Si", "film": "Zr2Se", "fit": 1}, "method": "One abrupt interface between two stoichiometric slabs in vacuum, at 0 K, with the film strained to the substrate. Indices are on the axes of each space group's standard setting. Each crystal was relaxed beforehand in r²SCAN+rVV10 in VASP. The learned potential PET-MAD ranked its faces and endings, and with D3 chose the arrangement, and but for magnetic metals and some other magnets set the film's thinning and inner displacements and each slab's far face, which DFT holds as they are. r²SCAN+rVV10 in our DFT code (PAW, 480 eV, dipole correction) relaxed up to 6 Å on each side of the interface, and the same atoms of each slab alone, for up to three pairs of endings. The values are those of the pair with the highest work of separation less the cost of its two cuts, which is the potential's less what the bare slabs gain in DFT.", "check_against_measurements": {"summary": "The works were compared with published values for 30 pairs. The 6 pairs of solid elements, whose values rest on estimated surface energies, were 0.27 J/m² off (root mean square), but the 24 of a metal on a carbide, nitride or boride, mostly measured as liquid drops and then raised by 28% (the median by which the solid metals' calculated surface energies exceed their liquids' measured surface tensions), were 1.3 J/m² too high on average, and their differences hardly beat predicting none (1.15 against 1.26 J/m²). The work functions of 41 faces, nearly all of elements, were 0.31 eV off, and 0.11 eV too low on average. Works between other compounds, and the distance, are unchecked. About a fifth of the library was added after this comparison: most of its magnets, ordered alloys and semimetals, every crystal of over 24 atoms, and those with Pr, Nd or a noble gas.", "properties": {"work of separation": {"bar": "missed, with an error in a change of 1.18 J/m², against a bar of 0.45 and 1.44 for predicting no change", "least_change_taken_as_resolved": "1.45 J/m²"}, "contact potential": {"bar": "missed, with an error in a change of 0.41 eV, against a bar of 0.30 and 0.82 for predicting no change", "least_change_taken_as_resolved": "0.45 eV"}}}, "warnings": ["Co₂Si is taken to have no magnetic order, and so has no spin here, whether or not r²SCAN would give it a moment.", "Only those faces of Zr₂Se that have small cells were tried, so it may have one of lower energy.", "Nothing tests how far the two crystals would react in time, or whether this interface could be grown. Other faces, endings or oxygen contents can give very different values."], "caution": "Some of these results are doubtful; see the notes after them.", "substrate": {"formula": "Co2Si", "space_group": "Pnma", "lattice_lengths_A": [4.798, 3.659, 6.982], "face": "(100)", "cells_in_the_ending": 1, "outer_planes_before_relaxing": "Co, Co at 0.4 Å, CoSi at 1.1 Å, CoSi at 1.7 Å", "on_the_relaxed_bare_face": "each element's outermost atom lies at a depth of 0.0 Å for Co and 0.8 Å for Si", "bare_work_function_eV": 4.06}, "film": {"formula": "Zr2Se", "space_group": "Pnnm", "lattice_lengths_A": [12.661, 15.819, 3.618], "face": "(110)", "cells_in_the_ending": 1, "outer_planes_before_relaxing": "Zr₂, Zr at 0.5 Å, Zr at 1.0 Å, Se at 1.3 Å", "on_the_relaxed_bare_face": "each element's outermost atom lies at a depth of 0.0 Å for Zr and 1.1 Å for Se", "note": "The lattice lengths are the unstrained crystal's, and the bare levels the strained film's.", "bare_work_function_eV": 3.45}, "fit": "1 cell of Zr₂Se(110) on 3 of Co₂Si(100), with [001] along [010], in 76.7 Å² and 162 atoms; the film is strained by +3.4% and +1.1% in the plane and −1.9% along its normal", "values": {"work_of_separation_J_per_m2": 4.76, "shortest_distance_across_A": 2.35, "contact_potential_eV": -0.61}, "standard_errors": {"work_of_separation_J_per_m2": 0.2, "contact_potential_eV": 0.35, "shortest_distance_across_A": 0.07}, "definitions": {"work_of_separation_J_per_m2": "The energy to part the interface into two relaxed slabs, with the film still strained.", "shortest_distance_across_A": "The shortest distance between an atom of the substrate and one of the film.", "contact_potential_eV": "The film's work function less the substrate's, on the bare faces that join.", "standard_errors": "Rough allowances for tied endings, a field in a slab, charge in r²SCAN's bands or a semimetal's gap on the k-mesh. They aren't statistical, and leave out the method's own error."}, "search": ["the learned potential PET-MAD, with D3's dispersion, relaxed 126 placings of 9 pairs of endings, and has a work of separation of 4.93 J/m² for this one", "Co₂Si ends, before relaxing and in one cell of its face, in Co, Co at 0.4 Å, CoSi at 1.1 Å, CoSi at 1.7 Å", "Zr₂Se ends, before relaxing and in one cell of its face, in Zr₂, Zr at 0.5 Å, Zr at 1.0 Å, Se at 1.3 Å"], "other_endings": ["in the same DFT with Co₂Si ending in Co, CoSi at 0.7 Å, CoSi at 1.3 Å, Co at 2.0 Å, which ranks 0.31 J/m² behind: contact potential −0.95 eV and work of separation 4.32 J/m², with a bare work function of 4.40 eV for Co₂Si and Se–Co nearest across (its joined cell's furthest atom, of Co, moved 0.86 Å)", "in the same DFT with Co₂Si ending in CoSi, CoSi at 0.7 Å, Co at 1.4 Å, Co at 1.8 Å, which ranks 0.40 J/m² behind: contact potential −1.32 eV and work of separation 4.37 J/m², with a bare work function of 4.77 eV for Co₂Si and Se–Co nearest across (its joined cell's furthest atom, of Se, moved 2.11 Å; less sure, for a rearranged joined cell and the start of a reaction or of mixing)", "another pair of endings ties with the first, in this ranking or in the potential's alone, so its values could have come first"], "bonding": "shortest distance across 2.35 Å (Zr–Co, the film's atom first); contacts within 1.17 times their covalent radii and 0.7 Å of both atoms' shortest: Zr–Co 32.6 per nm² at 2.35–3.25 Å, Se–Co 1.3 per nm² at 2.37 Å, Zr–Si 14.4 per nm² at 2.72–3.10 Å", "structure": {"cell_A": [[3.659, 0.0, 0.0], [0.0, 20.947, 0.0], [0.0, 0.0, 44.8]], "symbols": "Co Si Si Co Co Co Co Si Si Co Co Co Co Si Si Co Co Co Co Si Si Co Co Co Co Si Si Co Co Co Co Si Si Co Co Co Co Si Si Co Co Co Co Si Si Co Co Co Co Si Si Co Co Co Co Si Si Co Co Co Co Si Si Co Co Co Co Si Si Co Co Co Co Si Si Co Co Co Co Si Si Co Co Co Co Si Si Co Co Co Zr Zr Se Zr Se Se Zr Zr Se Zr Se Zr Zr Zr Zr Se Zr Zr Se Zr Zr Zr Zr Se Zr Se Zr Zr Se Se Zr Se Zr Zr Zr Zr Zr Zr Se Zr Se Se Zr Zr Se Zr Se Zr Zr Zr Zr Se Zr Zr Se Zr Zr Zr Zr Se Zr Se Zr Zr Se Se Zr Se Zr Zr Zr Zr", "substrate_atoms": 90, "positions_from_the_learned_potential_A": [[0.91, 0.48, 7.02], [0.92, 2.72, 7.15], [2.74, 6.29, 7.61], [2.75, 3.94, 7.75], [2.74, 1.61, 8.26], [0.91, 5.4, 8.6], [0.91, 3.04, 9.37], [0.92, 0.7, 9.36], [2.75, 4.23, 9.97], [2.74, 6.54, 10.01], [2.74, 1.94, 10.68], [0.91, 5.04, 11.04], [0.91, 0.45, 11.66], [0.92, 2.75, 11.81], [2.74, 6.24, 12.29], [2.74, 3.94, 12.42], [2.74, 1.52, 13.06], [0.91, 5.5, 13.41], [0.91, 3.04, 14.07], [0.92, 0.73, 14.17], [2.75, 4.23, 14.66], [2.74, 6.57, 14.89], [2.74, 1.93, 15.47], [0.92, 5.03, 15.71], [0.91, 0.4, 16.45], [0.92, 2.69, 16.58], [2.75, 6.35, 17.22], [2.75, 3.94, 17.06], [2.74, 1.57, 17.95], [0.92, 5.27, 17.94], [0.91, 7.46, 7.02], [0.92, 9.7, 7.15], [2.74, 13.27, 7.61], [2.75, 10.92, 7.75], [2.74, 8.59, 8.26], [0.91, 12.38, 8.6], [0.91, 10.02, 9.37], [0.92, 7.69, 9.36], [2.75, 11.21, 9.97], [2.74, 13.52, 10.01], [2.74, 8.93, 10.68], [0.91, 12.02, 11.04], [0.91, 7.43, 11.66], [0.92, 9.74, 11.81], [2.74, 13.23, 12.29], [2.74, 10.93, 12.42], [2.74, 8.5, 13.1], [0.91, 12.45, 13.44], [0.92, 10.02, 14.08], [0.92, 7.75, 14.28], [2.75, 11.19, 14.69], [2.74, 13.51, 14.89], [2.75, 8.99, 15.58], [0.92, 11.98, 15.81], [0.92, 7.5, 16.56], [0.92, 9.72, 17.12], [2.74, 13.3, 17.31], [2.75, 10.99, 17.12], [2.75, 8.56, 18.04], [0.91, 12.19, 18.19], [0.91, 14.44, 7.02], [0.92, 16.68, 7.15], [2.74, 20.25, 7.61], [2.75, 17.9, 7.75], [2.74, 15.58, 8.26], [0.91, 19.37, 8.6], [0.91, 17.01, 9.37], [0.92, 14.67, 9.36], [2.75, 18.19, 9.97], [2.74, 20.51, 10.01], [2.74, 15.91, 10.68], [0.91, 19.0, 11.04], [0.91, 14.41, 11.66], [0.92, 16.72, 11.81], [2.74, 20.21, 12.29], [2.74, 17.91, 12.42], [2.74, 15.46, 13.06], [0.91, 19.44, 13.39], [0.91, 16.97, 14.05], [0.91, 14.69, 14.22], [2.75, 18.19, 14.58], [2.74, 20.5, 14.82], [2.74, 15.92, 15.43], [0.91, 18.98, 15.68], [0.91, 14.38, 16.5], [0.91, 16.65, 17.0], [2.74, 20.23, 17.15], [2.74, 17.92, 16.85], [2.74, 15.57, 17.8], [0.91, 19.01, 17.98], [0.91, 5.78, 37.78], [0.92, 13.14, 37.19], [2.75, 11.05, 37.21], [2.74, 7.99, 36.81], [0.91, 3.11, 37.01], [2.75, 15.22, 36.9], [2.74, 1.11, 36.56], [2.74, 18.04, 36.38], [0.91, 20.09, 35.88], [0.92, 10.24, 35.33], [0.91, 6.63, 35.26], [2.74, 4.46, 35.33], [2.74, 12.96, 34.91], [0.92, 15.62, 34.84], [0.91, 1.92, 34.37], [2.74, 17.49, 33.86], [2.74, 20.25, 33.63], [2.75, 7.84, 33.6], [2.75, 10.62, 33.31], [0.91, 5.25, 32.82], [0.92, 12.5, 32.4], [2.74, 15.17, 32.23], [2.74, 2.69, 31.96], [0.91, 0.52, 31.89], [0.92, 17.85, 31.92], [0.91, 7.92, 31.54], [2.74, 9.92, 30.68], [2.74, 6.14, 30.37], [2.74, 12.96, 30.35], [0.91, 4.01, 30.37], [2.74, 20.05, 30.34], [2.74, 17.11, 30.01], [0.91, 14.96, 29.73], [0.91, 1.49, 29.21], [0.92, 11.6, 28.82], [0.92, 8.26, 28.71], [0.92, 18.38, 28.32], [0.92, 4.91, 27.81], [2.74, 2.77, 27.53], [2.74, 20.78, 27.18], [0.92, 15.86, 27.17], [2.74, 6.91, 27.18], [2.74, 13.73, 27.17], [2.75, 9.95, 26.85], [0.92, 11.96, 25.99], [0.91, 2.03, 25.62], [0.92, 19.34, 25.65], [2.75, 17.18, 25.58], [2.74, 4.71, 25.29], [0.92, 7.37, 25.13], [0.91, 14.62, 24.68], [2.75, 9.28, 24.23], [2.75, 12.02, 23.87], [2.75, 20.63, 24.01], [2.74, 2.48, 23.69], [0.92, 18.05, 23.2], [0.91, 4.36, 22.76], [2.74, 7.04, 22.51], [2.74, 15.08, 22.27], [0.92, 12.94, 21.98], [0.92, 9.78, 22.25], [0.92, 20.63, 21.92], [2.74, 1.73, 21.2], [2.74, 17.72, 19.31], [2.74, 4.85, 20.76], [0.91, 16.66, 21.03], [2.75, 11.7, 19.84], [2.75, 8.99, 20.36], [0.92, 7.02, 19.46], [0.91, 14.56, 19.27], [0.91, 3.31, 19.26], [0.91, 0.12, 19.18]], "relaxed_positions_A": [[0.91, 0.48, 7.02], [0.92, 2.72, 7.15], [2.74, 6.29, 7.61], [2.75, 3.94, 7.75], [2.74, 1.61, 8.26], [0.91, 5.4, 8.6], [0.91, 3.04, 9.37], [0.92, 0.7, 9.36], [2.75, 4.23, 9.97], [2.74, 6.54, 10.01], [2.74, 1.94, 10.68], [0.91, 5.04, 11.04], [0.91, 0.45, 11.66], [0.92, 2.75, 11.81], [2.74, 6.24, 12.29], [2.74, 3.94, 12.42], [2.74, 1.51, 13.07], [0.92, 5.5, 13.43], [0.91, 3.04, 14.08], [0.91, 0.73, 14.2], [2.74, 4.23, 14.68], [2.74, 6.58, 14.89], [2.74, 1.93, 15.5], [0.91, 5.05, 15.73], [0.91, 0.38, 16.46], [0.91, 2.69, 16.63], [2.74, 6.35, 17.22], [2.74, 3.95, 17.08], [2.74, 1.56, 18.0], [0.92, 5.25, 17.96], [0.91, 7.46, 7.02], [0.92, 9.7, 7.15], [2.74, 13.27, 7.61], [2.75, 10.92, 7.75], [2.74, 8.59, 8.26], [0.91, 12.38, 8.6], [0.91, 10.02, 9.37], [0.92, 7.69, 9.36], [2.75, 11.21, 9.97], [2.74, 13.52, 10.01], [2.74, 8.93, 10.68], [0.91, 12.02, 11.04], [0.91, 7.43, 11.66], [0.92, 9.74, 11.81], [2.74, 13.23, 12.29], [2.74, 10.93, 12.42], [2.74, 8.49, 13.1], [0.91, 12.45, 13.46], [0.91, 10.02, 14.07], [0.91, 7.76, 14.3], [2.74, 11.18, 14.71], [2.74, 13.49, 14.92], [2.74, 9.0, 15.59], [0.91, 11.99, 15.84], [0.92, 7.49, 16.56], [0.92, 9.72, 17.19], [2.74, 13.3, 17.34], [2.74, 10.99, 17.13], [2.74, 8.56, 18.03], [0.91, 12.17, 18.23], [0.91, 14.44, 7.02], [0.92, 16.68, 7.15], [2.74, 20.25, 7.61], [2.75, 17.9, 7.75], [2.74, 15.58, 8.26], [0.91, 19.37, 8.6], [0.91, 17.01, 9.37], [0.92, 14.67, 9.36], [2.75, 18.19, 9.97], [2.74, 20.51, 10.01], [2.74, 15.91, 10.68], [0.91, 19.0, 11.04], [0.91, 14.41, 11.66], [0.92, 16.72, 11.81], [2.74, 20.21, 12.29], [2.74, 17.91, 12.42], [2.74, 15.45, 13.06], [0.91, 19.44, 13.39], [0.91, 16.97, 14.04], [0.91, 14.69, 14.25], [2.74, 18.17, 14.59], [2.74, 20.49, 14.82], [2.74, 15.9, 15.45], [0.91, 18.98, 15.68], [0.91, 14.37, 16.52], [0.91, 16.66, 17.05], [2.74, 20.23, 17.2], [2.74, 17.92, 16.84], [2.74, 15.57, 17.8], [0.91, 18.98, 17.99], [0.91, 5.76, 37.84], [0.91, 13.12, 37.25], [2.75, 11.03, 37.27], [2.74, 7.97, 36.87], [0.91, 3.08, 37.07], [2.75, 15.2, 36.96], [2.74, 1.09, 36.61], [2.74, 18.02, 36.44], [0.91, 20.06, 35.94], [0.92, 10.22, 35.39], [0.91, 6.61, 35.32], [2.74, 4.44, 35.39], [2.74, 12.94, 34.97], [0.92, 15.6, 34.9], [0.91, 1.89, 34.43], [2.74, 17.47, 33.92], [2.74, 20.23, 33.69], [2.75, 7.82, 33.66], [2.75, 10.59, 33.37], [0.91, 5.23, 32.88], [0.91, 12.48, 32.46], [2.74, 15.14, 32.29], [2.74, 2.67, 32.02], [0.91, 0.5, 31.95], [0.92, 17.83, 31.98], [0.91, 7.9, 31.6], [2.74, 9.9, 30.74], [2.74, 6.12, 30.43], [2.74, 12.93, 30.41], [0.91, 3.99, 30.43], [2.74, 20.03, 30.4], [2.74, 17.09, 30.07], [0.91, 14.94, 29.79], [0.91, 1.47, 29.27], [0.92, 11.58, 28.88], [0.92, 8.24, 28.77], [0.92, 18.35, 28.38], [0.92, 4.89, 27.87], [2.74, 2.75, 27.59], [2.74, 20.76, 27.24], [0.92, 15.83, 27.23], [2.74, 6.89, 27.24], [2.74, 13.71, 27.23], [2.75, 9.93, 26.91], [0.91, 11.93, 26.05], [0.91, 2.01, 25.68], [0.92, 19.32, 25.71], [2.75, 17.16, 25.64], [2.74, 4.69, 25.35], [0.92, 7.35, 25.19], [0.91, 14.6, 24.74], [2.75, 9.24, 24.28], [2.74, 11.99, 23.93], [2.74, 20.64, 24.05], [2.74, 2.49, 23.72], [0.92, 18.03, 23.26], [0.91, 4.39, 22.8], [2.74, 7.06, 22.49], [2.74, 15.14, 22.39], [0.91, 13.0, 22.09], [0.92, 9.74, 22.28], [0.91, 20.54, 21.94], [2.74, 1.67, 21.25], [2.74, 17.73, 19.31], [2.74, 4.86, 20.77], [0.91, 16.64, 21.05], [2.74, 11.71, 19.91], [2.74, 8.99, 20.36], [0.92, 7.09, 19.44], [0.92, 14.55, 19.3], [0.91, 3.27, 19.29], [0.91, 0.1, 19.22]], "largest_force_eV_per_A": 0.037}, "notes_on_the_results": {"warnings": ["The joined cell has rearranged, moving an atom of Zr in Zr₂Se by 1.8 Å, and another search could end elsewhere.", "The crystals have begun to react or mix, and the values include that. These atoms have lost at least half of their shortest bonds to their own crystal, and are bonded to the other: 1 Zr of Zr₂Se (from Zr to Co).", "Co₂Si relaxed to a volume 6% under that of the measured structure from which it started."]}, "run_times": ["structure search with the learned potential PET-MAD and D3 (162 atoms): 1,027 s on 16 vCPUs (AMD EPYC).", "r²SCAN+rVV10 relaxation of a slab in our DFT code, 7 runs (72 to 162 atoms): 161 to 1,733 s each on 16 vCPUs (AMD EPYC).", "r²SCAN+rVV10 single point of a slab in our DFT code, 3 runs (162 atoms): 290 to 406 s each on 60 vCPUs (Intel Xeon).", "r²SCAN+rVV10 single point of a slab in our DFT code, 4 runs (72 to 90 atoms): 150 to 178 s each on 16 vCPUs (AMD EPYC, Intel Xeon)."]}